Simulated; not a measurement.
{"formula": "NiPt", "space_group": "P4/mmm", "property": "lattice thermal conductivity", "of": {"temperature_K": 300}, "method": {"name": "the phonons' Boltzmann equation with three-phonon, four-phonon and isotope scattering but none by electrons or spins, and wave-like tunnelling between branches, on forces from r²SCAN", "program": "The DFT code, phono3py 4.13 and FourPhonon 1.3, with our own scripts for the force constants", "known_error": "In our test on six metals, against the lattice's part in published calculations that have the electrons' scattering, three came within 15% and three were about 2 to 4 times too high, and four carbides and nitrides that we checked for their high values were 4 to 9 times too high."}, "notes": ["The conductivity is a mean over directions, for the perfect lattice as it is at 0 K, whether or not that survives to this temperature.", "The force constants were fitted to the forces in 82 randomly displaced supercells, without the long-range forces of Born charges, which need a gap.", "The forces are those of its ferromagnetic order at 0 K. Heat that the spins carry is left out, and so is their scattering of phonons.", "In r²SCAN the crystal has no gap, or one of under 0.1 eV. Heat that electrons carry, which is most of a good metal's, is left out, and so is their scattering of phonons. In our test, InAs, InSb and black phosphorus, whose calculated gaps are under 0.1 eV, came within 13% of their measured conductivities. Cu, TiC and θ-TaN came within 15% of the lattice's part in published calculations that have that scattering, but W was 4 times as high. Al was about 2 to 3.5 times as high as published even without it.", "The strongest bonds set the cubic forces' share, which says little of a loosely held atom.", "The carriers' medians are weighted by the heat that each mode carries, and that of the free path needn't be the product of the other two. These medians follow whichever modes still carry the heat, so more scattering can raise them.", "Branches are counted from the lowest at each wavevector.", "The phonons' mesh has 10,051 wavevectors, and a listed mode's share of the heat is that of all its equivalent wavevectors together. The modes nearest Γ also stand for the longer waves that the mesh misses, so their shares, and those of the lowest frequencies, depend on the mesh.", "Tunnelling between branches is in the conductivity, and is left out of the shares of the heat and of the medians. Tunnelling isn't calculated again for any figure in grains, with one isotope or without four-phonon scattering.", "The grains' walls are taken to scatter every phonon.", "The heat capacity and the diffusivity too are the vibrations' alone.", "The supercells' electrons are smeared by 0.2 eV, which weakens any anomaly that comes from the Fermi surface.", "Wavevectors q are in the reciprocal axes of the conventional cell.", "The values leave out spin–orbit coupling.", "The remaining notes are on the crystal's structure and ground state.", "r²SCAN can give a metal moments that are too large, or that the real one lacks, and can choose the wrong order."], "caution": "The crystal's structure or ground state is in some doubt; see the notes after the results.", "values": {"conductivity_W_per_m_K": 6.7, "conductivity_by_axis_W_per_m_K": {"a": 7.4, "b": 7.4, "c": 5.2}, "isotopically_pure_conductivity_W_per_m_K": 6.7, "conductivity_in_100_nm_grains_W_per_m_K": 5.1, "lattice_thermal_diffusivity_mm2_per_s": 2.2, "isochoric_heat_capacity_MJ_per_m3_K": 3.0, "heat_carriers": {"median_free_path_nm": 13, "median_speed_km_per_s": 2.1, "median_lifetime_ps": 6.1, "percent_of_heat_capacity_that_carries_half_the_heat": 3.5}, "frequency_below_which_heat_is_carried_cm-1": {"50%": 80, "90%": 146}, "percent_of_heat_by_frequency_cm-1": {"0 to 20": 8, "20 to 40": 14, "40 to 60": 13, "60 to 80": 16, "80 to 100": 18, "100 to 120": 12, "120 to 140": 8, "140 to 160": 4, "160 to 180": 2, "180 to 200": 3, "over 200": 3}, "percent_of_heat_by_branch": {"1": 24, "2": 29, "3": 40, "4": 4, "5": 3, "6": 1}, "modes_that_carry_the_most_heat": [{"branch": 3, "at": "q = (1/23, 0, 0)", "equivalent_wavevectors": 4, "frequency_cm-1": 25, "speed_km_per_s": 4.7, "lifetime_ps": 90, "percent_of_heat": 3.7}, {"branch": 3, "at": "q = (0, 0, 1/19)", "equivalent_wavevectors": 2, "frequency_cm-1": 20, "speed_km_per_s": 4.0, "lifetime_ps": 260, "percent_of_heat": 3.3}, {"branch": 3, "at": "q = (1/23, 1/23, 0)", "equivalent_wavevectors": 4, "frequency_cm-1": 34, "speed_km_per_s": 4.5, "lifetime_ps": 47, "percent_of_heat": 1.4}, {"branch": 1, "at": "q = (1/23, 0, 1/19)", "equivalent_wavevectors": 8, "frequency_cm-1": 15, "speed_km_per_s": 2.1, "lifetime_ps": 94, "percent_of_heat": 1.3}, {"branch": 3, "at": "q = (1/23, 0, 1/19)", "equivalent_wavevectors": 8, "frequency_cm-1": 35, "speed_km_per_s": 4.8, "lifetime_ps": 17, "percent_of_heat": 1.1}, {"branch": 3, "at": "q = (2/23, 1/23, 0)", "equivalent_wavevectors": 8, "frequency_cm-1": 54, "speed_km_per_s": 4.4, "lifetime_ps": 22, "percent_of_heat": 1.0}, {"branch": 3, "at": "q = (2/23, 1/23, 1/19)", "equivalent_wavevectors": 16, "frequency_cm-1": 60, "speed_km_per_s": 4.4, "lifetime_ps": 11, "percent_of_heat": 1.0}, {"branch": 3, "at": "q = (1/23, 1/23, 1/19)", "equivalent_wavevectors": 8, "frequency_cm-1": 42, "speed_km_per_s": 4.5, "lifetime_ps": 15, "percent_of_heat": 0.8}], "heat_capacity_weighted_anharmonic_linewidth_percent_of_frequency": 2.0, "cubic_forces_at_classical_thermal_displacements_percent_of_harmonic": 17, "four_phonon_percent_of_heat_carrying_phonons_scattering": 8, "tunnelling_percent_of_conductivity": 1}, "structure": {"cell": {"a": 2.71, "c": 3.572}, "sites": [["Ni", "1a", 0, 0, 0], ["Pt", "1d", 0.5, 0.5, 0.5]], "relaxed_in": "r²SCAN", "starting_structure": "a calculated one from the Materials Project"}, "ground_state": {"method": "r²SCAN", "program": "dft", "energy_above_hull_meV_per_atom": 0, "magnetic_order": "ferromagnetic"}, "notes_on_the_results": {"notes": ["The conductivity would be 10% higher without four-phonon scattering, and 2% lower in the relaxation-time approximation.", "Our own correction for the longest sound waves, which phono3py's mesh samples poorly, gives 6% of the conductivity.", "A separate calculation of its harmonic spectrum, by frozen waves, found no imaginary mode at its own wavevectors.", "The remaining notes are on the crystal's structure and ground state.", "Learned potentials relaxed some other structures of this formula and put them higher, and DFT didn't calculate them, so one may still be lower."]}, "run_times": {"this_property": ["Drawing of randomly displaced supercells: 1 s on 4 vCPUs (Intel Xeon).", "r²SCAN single point, 82 runs (spin-polarised): from 80 s (18 atoms, 63 k-points) to 21 min (30 atoms, 100 k-points) on 16 vCPUs, summing to 6.8 h.", "r²SCAN single point, 4 runs (spin-polarised): from 4.9 min (20 atoms, 98 k-points) to 23 min (32 atoms, 60 k-points) on 32 vCPUs, summing to 47 min.", "r²SCAN single point, with its SCF unconverged, 3 runs (spin-polarised): from 4.7 min (20 atoms, 98 k-points) to 7.6 min (32 atoms, 60 k-points) on 16 vCPUs (AMD EPYC), summing to 19 min.", "phono3py and FourPhonon, phonon Boltzmann transport with three-phonon scattering and randomly sampled four-phonon processes, after a fit of force constants to given forces (2 atoms, 10,051 three-phonon q-points): 6.1 min on 16 vCPUs (AMD EPYC).", "Together these used 140 vCPU-hours."]}}